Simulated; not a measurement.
{"formula": "BaSr10Ca6", "space_group": "P-31m", "property": "orbital make-up of the electronic states", "method": {"name": "r²SCAN, with Löwdin's projections of the states", "program": "our DFT code", "known_error": "In our tests on 61 crystals, our DFT code and VASP agreed within 0.05 eV on a centre and 1 point on a share nine times in ten, but another choice of orbitals often changes a share by 10 to 60% of itself, and typically moves a centre by 0.1 eV, or by 0.3 for an early metal's d and 0.7 for a metal's p."}, "notes": ["Our DFT code projects the states on free atoms' orbitals, made orthogonal by Löwdin's method, and our own script averages over energy, so counts and shares are approximate.", "A shell's centre is the mean energy of the middle 80% of its filled states, over all its element's atoms, and its marks are the means around their 10% and 90% points. Its count includes its share of the bonds, so a formally empty shell has one too.", "Energies are from the Fermi level, and states are counted down to −17 eV. A shell may have gaps between its marks, so its centre is a mean and needn't be a level. Weight in a distant band can pull a mark far out, and the centre too.", "Densities of states are of both spins, and are converged to about 5%, except beside narrow peaks and in dips. Those at the Fermi level are averaged over about 0.1 eV, so beside a steep edge they take in its tail.", "The rest of the states lies in shells that aren't named, such as most elements' outer s, or in no orbital, as between the atoms. Most metals' empty p shells aren't projected on, so their neighbours' counts and shares take in part of that weight.", "The empty d shells of Ba, Sr and Ca are projected on for the shares, and not for the counts.", "The d shells of Ba, Sr and Ca are wide enough to take in part of the neighbours' states, so their weight at the Fermi level can be too high.", "These states are calculated without spin–orbit coupling, which would split Ba 5p."], "caution": "The crystal's structure or ground state is in some doubt; see the notes after the results.", "structure": {"cell": {"a": 11.408, "c": 8.059}, "sites": [["Ba", "1a", 0, 0, 0], ["Sr", "2c", "1/3", "2/3", 0], ["Sr", "2d", "1/3", "2/3", 0.5], ["Sr", "6k", 0.3081, 0, 0.3382], ["Ca", "6k", 0.3556, 0, 0.8415]], "relaxed_in": "r²SCAN", "starting_structure": "a calculated one from the Alexandria database"}, "values": {"filled_shells": {"Ba 5p": {"electrons_per_atom": 6.0, "centre_eV": -14.67, "lower_mark_eV": -14.7, "upper_mark_eV": -14.6}}, "states_at_the_fermi_level_per_eV_per_atom": 0.87, "mean_states_per_eV_per_atom_in_ranges_from_the_fermi_level": {"−1.5 to 0 eV": 0.86, "−0.3 to 0 eV": 1.02, "0 to 0.3 eV": 0.86, "0 to 1.5 eV": 1.55}, "shares_at_the_fermi_level_percent": {"Sr 4d": 50, "Ca 3d": 21, "Ba 5d": 8, "the rest": 21}, "states_at_the_fermi_level_per_eV_per_atom_of_its_element": {"Ba 5d": 1.26, "Sr 4d": 0.74, "Ca 3d": 0.51}}, "ground_state": {"method": "r²SCAN", "program": "our DFT code", "energy_above_hull_meV_per_atom": 61, "magnetic_order": "ferromagnetic", "kind_of_order_is_decided_in_this_method": false}, "notes_on_the_results": {"notes": ["Within 1.5 eV of the Fermi level the density of states, per eV and atom and averaged over about 0.1 eV, is highest (1.87) at +1.45 eV. Within 1.5 eV of the Fermi level it is lowest (0.59) at the lower end of that range.", "The remaining notes are on the crystal's structure and ground state.", "The magnetic order is undecided, since the runs disagree on how the lowest states rank. DFT often gives a metal weak moments that the real one lacks, so this one's may not be real.", "In its magnetic order, a distortion strains the crystal by up to 2.7% and shifts atoms by up to 0.07 Å, which is averaged out in the structure that is given."]}, "run_times": {"this_property": ["Our DFT code, r²SCAN single point with density of states, 2 runs (34 atoms, 60 k-points, 192-point k-mesh for the density of states, spin-polarised): 38 to 65 min each on 16 vCPUs (Intel Xeon).", "Our DFT code, r²SCAN single point with density of states, 2 runs (34 atoms, 60 k-points, 192-point k-mesh for the density of states, spin-polarised): 54 to 86 min each on 32 vCPUs (Intel Xeon).", "Our DFT code, r²SCAN single point with density of states, with its SCF unconverged, 2 runs (34 atoms, 60 k-points, 192-point k-mesh for the density of states, spin-polarised): 27 to 44 min each on 16 vCPUs.", "Together these used 121 vCPU-hours.", "Of these, the runs added for the analysis of the shells (methods run: r²SCAN) used 63 vCPU-hours.", "Of these, the runs added for the analysis of the Fermi level (methods run: r²SCAN) used 58 vCPU-hours.", "A calculation may also rest on runs that weren't added for it."]}}